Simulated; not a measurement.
{"formula": "KScCl2F2", "space_group": "P4/mmm", "property": "effective masses", "method": {"name": "r²SCAN without spin–orbit coupling or phonons, as the bare bands' conductivity masses, averaged over each edge's carriers at 300 K", "program": "The DFT code and BoltzTraP2 26.3.1", "known_error": "In our tests against HSE06 with spin–orbit coupling, r²SCAN's mean masses were 8% off for the electrons of 12 semiconductors and 13% off for the holes of nine, which were mostly too light."}, "notes": ["A carrier's mass is the harmonic mean over directions.", "The distance to the next band is the least at one k-point, among the states within 0.1 eV of the edge.", "The remaining notes are on the crystal's structure and ground state.", "The gap of a halide in r²SCAN is typically 25 to 35% too narrow, by our tests."], "values": {"electron_mass_mₑ": 2.4, "electron_masses_by_direction_mₑ": {"in the ab plane": 1.7, "along c": 20}, "electron_density_of_states_mass_mₑ": 5.0, "effective_density_of_conduction_states_at_300_K_per_cm3": 2.8e+20, "conduction_bottom_at": "Γ", "distance_to_the_next_conduction_band_eV": 0.0, "hole_mass_mₑ": 2.0, "hole_masses_by_direction_mₑ": {"in the ab plane": 1.8, "along c": 2.7}, "hole_density_of_states_mass_mₑ": 4.4, "effective_density_of_valence_states_at_300_K_per_cm3": 2.3e+20, "valence_top_at": "R", "distance_to_the_next_valence_band_eV": 0.14}, "structure": {"cell": {"a": 4.02, "c": 8.36}, "sites": [["K", "1a", 0, 0, 0], ["Sc", "1d", 0.5, 0.5, 0.5], ["Cl", "2h", 0.5, 0.5, 0.2011], ["F", "2e", 0, 0.5, 0.5]], "relaxed_in": "r²SCAN", "starting_structure": "a calculated one, made by putting other elements into a structure from the Materials Project or the Crystallography Open Database and relaxing it with the learned potential PET-OMat"}, "ground_state": {"method": "r²SCAN", "program": "dft", "energy_above_hull_meV_per_atom": 5, "magnetic_order": "none"}, "run_times": {"this_property": ["r²SCAN single point with band energies, 4 runs (6 atoms, 64 k-points): from 5 s (bands at 1 k-point) to 18 s (bands at 250 k-points) on 4 vCPUs, summing to 44 s.", "r²SCAN single point with band energies, 2 runs (6 atoms, 64 k-points, bands at 320 k-points): 4 s each on 16 vCPUs (AMD EPYC).", "BoltzTraP2, band interpolation and Boltzmann transport (6 atoms, 8 bands, 498 irreducible k-points): 7 s on 4 vCPUs (AMD EPYC).", "Together these used 5.5 vCPU-minutes."]}}